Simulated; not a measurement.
{"formula": "CsTl4Sb2", "space_group": "Cmmm", "property": "plasma frequency and Fermi velocity", "method": {"name": "r²SCAN+rVV10", "program": "The DFT code and BoltzTraP2 26.3.1", "known_error": "In our tests on 28 metals, its plasma frequencies missed the measured ones by 13% in the median and were mostly too high, most of all in the magnets Fe and FeSn, at 1.7 and 2.6 times the measured."}, "notes": ["BoltzTraP2 interpolated the bands from 2625 irreducible k-points. The sums over the Fermi surface are at 300 K, without spin–orbit coupling. The plasma frequency is Drude's, unscreened. All electrons are taken to have one mean free path λ, which isn't calculated. Correlations that make electrons heavier are left out."], "values": {"plasma_frequency_eV": 2.89, "rms_fermi_velocity_1e5_m_per_s": 6.16, "resistivity_times_mean_free_path_1e-16_ohm_m2": 38.6, "lowest_plasma_frequency_eV": 2.5, "highest_plasma_frequency_eV": 3.14, "resistivity_times_mean_free_path_along_best_axis_1e-16_ohm_m2": 33.5, "resistivity_times_mean_free_path_along_worst_axis_1e-16_ohm_m2": 50.7}, "structure": {"cell": {"a": 5.138, "b": 18.565, "c": 5.111}, "sites": [["Cs", "2a", 0, 0, 0], ["Tl", "4i", 0, 0.3172, 0], ["Tl", "4j", 0, 0.1828, 0.5], ["Sb", "4j", 0, 0.4222, 0.5]], "relaxed_in": "r²SCAN+rVV10", "starting_structure": "a calculated one from the Alexandria database"}, "ground_state": {"method": "r²SCAN+rVV10", "program": "dft", "energy_above_hull_meV_per_atom": 29, "magnetic_order": "none"}, "notes_on_the_results": {"notes": ["The plasma frequency is 3.14 eV along c, 3.00 along a and 2.50 along b, with a root mean square of 2.89. On their own k-mesh, these sums have 0.29 states per eV and atom at the Fermi level.", "The resistivity times λ is 33.5 × 10⁻¹⁶ Ω m² along a, 35.7 along c and 50.7 along b, with a harmonic mean of 38.6."]}, "run_times": {"this_property": ["r²SCAN+rVV10 single point with band energies, 7 runs (7 atoms, 224 k-points): from 18 s (bands at 65 k-points) to 53 s (bands at 320 k-points) on 4 vCPUs, summing to 4.7 min.", "r²SCAN+rVV10 single point with band energies (7 atoms, 224 k-points, bands at 1,008 k-points): 39 s on 16 vCPUs (Intel Xeon).", "r²SCAN+rVV10 single point with band energies (7 atoms, 224 k-points, bands at 2,625 k-points): 4 s on one H100 GPU.", "BoltzTraP2, band interpolation and Boltzmann transport, 5 runs (7 atoms, 4 bands): from 4 s (65 irreducible k-points) to 44 s (2,625 irreducible k-points) on 4 vCPUs (Intel Xeon), summing to 70 s.", "Together these used 34 vCPU-minutes and 4 s of an H100."]}}